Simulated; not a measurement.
{"formula": "Sc4SbSe2", "space_group": "Cmcm", "property": "electric field gradients and quadrupole couplings", "method": {"name": "r²SCAN", "program": "dft", "known_error": "In our tests on 74 crystals, 83 quadrupole couplings of various elements lay typically 10% from the measured ones, and within 25% four times in five, though small ones can be far off."}, "notes": ["The gradients are for atoms at rest. Vzz is the tensor's principal value of largest size. A coupling is the size of eQVzz/h, for the isotope's tabulated quadrupole moment Q (Stone, IAEA, INDC(NDS)-0833, 2021). A site's number counts its element's sites in the structure's order.", "Spin–orbit coupling is left out, which can move the gradients at and beside Sb. In our tests it moved some heavy elements' by next to nothing, and Bi's in Bi₂Se₃ by over half."], "caution": "Some of these results are doubtful; see the notes after them.", "values": {"sites": {"Sc1": {"Vzz_1e21_V_per_m2": 2.43, "asymmetry": 0.11, "isotope": "45Sc", "quadrupole_coupling_size_MHz": 12.9, "highest_NQR_line_MHz": 2.77}, "Sc2": {"Vzz_1e21_V_per_m2": 0.71, "asymmetry": 0.09, "isotope": "45Sc", "quadrupole_coupling_size_MHz": 3.76, "highest_NQR_line_MHz": 0.804}, "Sc3": {"Vzz_1e21_V_per_m2": -2.44, "asymmetry": 0.11, "isotope": "45Sc", "quadrupole_coupling_size_MHz": 13.0, "highest_NQR_line_MHz": 2.78}, "Sb": {"Vzz_1e21_V_per_m2": 11.5, "asymmetry": 0.79, "Vzz_axis": "along c", "isotope": "121Sb", "quadrupole_coupling_size_MHz": 151, "highest_NQR_line_MHz": 41.2}, "Se": {"Vzz_1e21_V_per_m2": -3.54, "asymmetry": 0.45}}}, "structure": {"cell": {"a": 3.904, "b": 12.578, "c": 12.69}, "sites": [["Sc", "4a", 0, 0, 0], ["Sc", "4c", 0, 0.4341, 0.25], ["Sc", "8f", 0, 0.2675, 0.6245], ["Sb", "4c", 0, 0.1036, 0.25], ["Se", "8f", 0, 0.3645, 0.058]], "relaxed_in": "r²SCAN", "starting_structure": "a calculated one from the Alexandria database"}, "ground_state": {"method": "r²SCAN", "program": "dft", "energy_above_hull_meV_per_atom": 65, "magnetic_order": "none"}, "notes_on_the_results": {"notes": ["By Löwdin's projections, Sb's p orbital along the axis of Vzz holds 1.37 electrons, and the two across it 1.37 each on average. These counts move charge from anions to cations, so they compare only between sites with like neighbours, and to about 0.03 electron. In our tests an imbalance of under 0.2 electron followed the gradient poorly.", "At Sc1, Sc2, Sc3 and Se, a coarser mesh of k-points may change the gradient by up to a quarter, or by 0.04 × 10²¹ V/m² where it is small."]}, "run_times": {"this_property": ["r²SCAN single point with electric field gradients, 2 runs (14 atoms): 17 s (324 k-points) and 22 s (640 k-points) on 16 vCPUs (AMD EPYC).", "r²SCAN single point (14 atoms, 324 k-points): 25 s on 16 vCPUs (AMD EPYC).", "Together these used 17 vCPU-minutes."]}}